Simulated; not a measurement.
{"formula": "Ba3Rh4Si16", "space_group": "I4/mmm", "property": "electric field gradients and quadrupole couplings", "method": {"name": "r²SCAN", "program": "dft", "known_error": "In our tests on 74 crystals, 83 quadrupole couplings of various elements lay typically 10% from the measured ones, and within 25% four times in five, though small ones can be far off."}, "notes": ["The gradients are for atoms at rest. Vzz is the tensor's principal value of largest size. A coupling is the size of eQVzz/h, for the isotope's tabulated quadrupole moment Q (Stone, IAEA, INDC(NDS)-0833, 2021). A site's number counts its element's sites in the structure's order."], "caution": "Some of these results are doubtful; see the notes after them.", "values": {"sites": {"Ba1": {"Vzz_1e21_V_per_m2": 2.89, "asymmetry": 0.0, "Vzz_axis": "along c", "isotope": "137Ba", "quadrupole_coupling_size_MHz": 16.5, "highest_NQR_line_MHz": 8.24}, "Ba2": {"Vzz_1e21_V_per_m2": -3.34, "asymmetry": 0.0, "Vzz_axis": "along c (towards a neighbouring Rh)", "isotope": "137Ba", "quadrupole_coupling_size_MHz": 19.1, "highest_NQR_line_MHz": 9.54}, "Rh": {"Vzz_1e21_V_per_m2": 4.09, "asymmetry": 0.62}, "Si1": {"Vzz_1e21_V_per_m2": 0.58, "asymmetry": 0.0}, "Si2": {"Vzz_1e21_V_per_m2": null}, "Si3": {"Vzz_1e21_V_per_m2": 2.66, "asymmetry": 0.18}, "Si4": {"Vzz_1e21_V_per_m2": 5.13, "asymmetry": 0.66}}}, "structure": {"cell": {"a": 6.271, "c": 21.743}, "sites": [["Ba", "2a", 0, 0, 0], ["Ba", "4d", 0, 0.5, 0.25], ["Rh", "8g", 0, 0.5, 0.089], ["Si", "4e", 0, 0, 0.1964], ["Si", "4e", 0, 0, 0.3096], ["Si", "8j", 0.2293, 0.5, 0], ["Si", "16m", 0.2575, 0.2575, 0.3678]], "relaxed_in": "r²SCAN", "starting_structure": "a guess, made by putting other elements into another crystal's structure, and relaxing or resizing it with learned potentials"}, "ground_state": {"method": "r²SCAN", "program": "dft", "energy_above_hull_meV_per_atom": 96, "magnetic_order": "none"}, "notes_on_the_results": {"notes": ["In 10²¹ V/m², Vzz comes out as −0.12 (asymmetry 0.00) at Si2. That isn't given as a value, since it changes much with the k-points.", "At Rh, Si1, Si3 and Si4, a coarser mesh of k-points may change the gradient by up to a quarter, or by 0.04 × 10²¹ V/m² where it is small."]}, "run_times": {"this_property": ["r²SCAN single point with electric field gradients, 2 runs (23 atoms): 9 s (243 k-points) and 12 s (400 k-points) on 16 vCPUs (AMD EPYC)."]}}